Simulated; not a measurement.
{"formula": "Ag2Ga2GeO6", "space_group": "C2/m", "property": "infrared spectrum", "method": {"name": "r²SCAN, from the harmonic vibrations at Γ and the Born charges", "program": "dft", "known_error": "In our tests of r²SCAN on 200 measured infrared and Raman lines of 41 crystals, half of the frequencies were within 1.6% and nine in ten within 7%, soft ones worst, but no intensity was compared with a measurement."}, "notes": ["By symmetry, the optical modes are 7Ag + 8Bg, seen in Raman spectra alone; and 6Au + 9Bu, seen in infrared spectra alone.", "Only a few kinds of bond are examined in naming a mode's motion, so it may also stretch others.", "The lines are at their harmonic, transverse frequencies. Stability away from Γ wasn't calculated. Intensities are areas, averaged over directions and for a mole of the formula as it's written. A relative one has the largest as 100, and is null where symmetry forbids the line. Brackets give the direction of the field that is absorbed. Only the main shares of the kinetic energy are given.", "The remaining notes are on the crystal's structure and ground state.", "r²SCAN puts Cu's and Ag's filled d levels too high, so such a compound's gap is typically 0.8 to 1.5 eV too narrow, and can close."], "caution": "Some of these results are doubtful; see the notes after them.", "structure": {"cell": {"a": 5.076, "b": 8.806, "c": 6.344, "beta": 101.43}, "sites": [["Ag", "4g", 0, 0.1659, 0], ["Ga", "4h", 0, 0.3377, 0.5], ["Ge", "2c", 0, 0, 0.5], ["O", "4i", 0.3538, 0, 0.6552], ["O", "8j", 0.1175, 0.1634, 0.3379]], "relaxed_in": "r²SCAN", "starting_structure": "a calculated one from the Alexandria database"}, "values": {"infrared_active_lines": 15, "strongest_line_cm-1": 384, "its_intensity_km_per_mol": 2053, "total_intensity_km_per_mol": 6046, "highest_polar_longitudinal_frequency_cm-1": 705, "lines": [{"frequency_cm-1": 65, "symmetry": "Bu (⊥ b)", "relative_intensity": 0, "raman_active": false, "kinetic_energy": "Ag 58%, Ga 21%"}, {"frequency_cm-1": 71, "symmetry": "Au (∥ b)", "relative_intensity": 0, "raman_active": false, "kinetic_energy": "Ag 59%, Ga 21%"}, {"frequency_cm-1": 97, "symmetry": "Bg", "relative_intensity": null, "raman_active": true, "kinetic_energy": "Ag 96%"}, {"frequency_cm-1": 106, "symmetry": "Ag", "relative_intensity": null, "raman_active": true, "kinetic_energy": "Ag 100%"}, {"frequency_cm-1": 139, "symmetry": "Bg", "relative_intensity": null, "raman_active": true, "kinetic_energy": "Ga 93%"}, {"frequency_cm-1": 157, "symmetry": "Bg", "relative_intensity": null, "raman_active": true, "kinetic_energy": "Ag 88%"}, {"frequency_cm-1": 162, "symmetry": "Bu (⊥ b)", "relative_intensity": 0, "raman_active": false, "kinetic_energy": "Ge 49%, Ga 46%"}, {"frequency_cm-1": 237, "symmetry": "Bu (⊥ b)", "relative_intensity": 1, "raman_active": false, "kinetic_energy": "Ag 45%, Ge 24%, O 20%"}, {"frequency_cm-1": 291, "symmetry": "Ag", "relative_intensity": null, "raman_active": true, "kinetic_energy": "Ga 88%"}, {"frequency_cm-1": 293, "symmetry": "Bg", "relative_intensity": null, "raman_active": true, "kinetic_energy": "Ga 95%"}, {"frequency_cm-1": 316, "symmetry": "Au (∥ b)", "relative_intensity": 4, "raman_active": false, "kinetic_energy": "Ge 51%, Ga 44%"}, {"frequency_cm-1": 320, "symmetry": "Bu (⊥ b)", "relative_intensity": 15, "raman_active": false, "kinetic_energy": "Ga 46%, Ge 32%, O 15%"}, {"frequency_cm-1": 378, "symmetry": "Ag", "relative_intensity": null, "raman_active": true, "kinetic_energy": "O 94%", "motion": "stretches Ga–O"}, {"frequency_cm-1": 384, "symmetry": "Au (∥ b)", "relative_intensity": 100, "raman_active": false, "kinetic_energy": "O 69%, Ge 23%", "motion": "stretches Ga–O and Ge–O"}, {"frequency_cm-1": 384, "symmetry": "Bg", "relative_intensity": null, "raman_active": true, "kinetic_energy": "O 98%", "motion": "stretches Ga–O"}, {"frequency_cm-1": 400, "symmetry": "Bu (⊥ b)", "relative_intensity": 83, "raman_active": false, "kinetic_energy": "O 65%, Ge 27%", "motion": "stretches Ga–O and Ge–O"}, {"frequency_cm-1": 415, "symmetry": "Bu (⊥ b)", "relative_intensity": 2, "raman_active": false, "kinetic_energy": "O 85%", "motion": "stretches Ga–O"}, {"frequency_cm-1": 425, "symmetry": "Bg", "relative_intensity": null, "raman_active": true, "kinetic_energy": "O 97%", "motion": "stretches Ga–O"}, {"frequency_cm-1": 434, "symmetry": "Au (∥ b)", "relative_intensity": 4, "raman_active": false, "kinetic_energy": "O 98%", "motion": "stretches Ga–O"}, {"frequency_cm-1": 462, "symmetry": "Ag", "relative_intensity": null, "raman_active": true, "kinetic_energy": "O 96%", "motion": "stretches Ge–O"}, {"frequency_cm-1": 479, "symmetry": "Bg", "relative_intensity": null, "raman_active": true, "kinetic_energy": "O 97%", "motion": "stretches Ge–O"}, {"frequency_cm-1": 495, "symmetry": "Bu (⊥ b)", "relative_intensity": 5, "raman_active": false, "kinetic_energy": "O 96%", "motion": "stretches Ga–O and Ge–O"}, {"frequency_cm-1": 537, "symmetry": "Au (∥ b)", "relative_intensity": 0, "raman_active": false, "kinetic_energy": "O 100%", "motion": "stretches Ga–O"}, {"frequency_cm-1": 554, "symmetry": "Ag", "relative_intensity": null, "raman_active": true, "kinetic_energy": "O 97%", "motion": "stretches Ga–O"}, {"frequency_cm-1": 584, "symmetry": "Bu (⊥ b)", "relative_intensity": 62, "raman_active": false, "kinetic_energy": "O 74%, Ge 17%", "motion": "stretches Ge–O"}, {"frequency_cm-1": 602, "symmetry": "Ag", "relative_intensity": null, "raman_active": true, "kinetic_energy": "O 100%", "motion": "stretches Ga–O and Ge–O"}, {"frequency_cm-1": 624, "symmetry": "Bg", "relative_intensity": null, "raman_active": true, "kinetic_energy": "O 96%", "motion": "stretches Ga–O"}, {"frequency_cm-1": 624, "symmetry": "Au (∥ b)", "relative_intensity": 0, "raman_active": false, "kinetic_energy": "O 99%", "motion": "stretches Ge–O and Ga–O"}, {"frequency_cm-1": 632, "symmetry": "Bu (⊥ b)", "relative_intensity": 16, "raman_active": false, "kinetic_energy": "O 95%", "motion": "stretches Ge–O"}, {"frequency_cm-1": 672, "symmetry": "Ag", "relative_intensity": null, "raman_active": true, "kinetic_energy": "O 100%"}]}, "ground_state": {"method": "r²SCAN", "program": "dft", "energy_above_hull_meV_per_atom": 53, "magnetic_order": "none"}, "notes_on_the_results": {"notes": ["The second strongest line, at 400 cm⁻¹, is 83% as strong as the strongest, so a small error could make them change places.", "The Born charges, as means over directions and each element's atoms, are 1.13 for Ag, 3.06 for Ga, 3.75 for Ge and −2.02 for O. A line's dipole needn't follow from the mean Born charges, since their principal values run from 0.72 to 1.94 for Ag, from 2.17 to 3.56 for Ga, from 2.77 to 4.33 for Ge and from −2.35 to −1.39 for O."]}, "run_times": {"this_property": ["r²SCAN DFPT Γ-point phonons, permittivity and Born charges with their ground state (11 atoms, 180 k-points, further k-points of its own for the field's response): 1.9 min on 16 vCPUs (Intel Xeon)."]}}